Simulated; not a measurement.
{"formula": "K3NpV2Se6", "space_group": "C2/m", "property": "magnetic ground state among collinear orders", "method": {"name": "r²SCAN+rVV10", "program": "dft", "known_error": "On compounds of Ce, Yb and the actinides in our tests, it told rightly whether a magnet has a net moment or is an antiferromagnet in 29 of 41, and gave moments to 30 of 43 that have no magnetic order."}, "notes": ["The moments are spins alone, and a site's is that within a sphere whose radius is about 0.4 of its atom's shortest bond.", "A label such as Se1 counts that element's sites, in the structure's order.", "The values with spin–orbit coupling rest on a further run, with no atom moved and the spins started along c. All the others leave it out. A small change in an actinide's spin doesn't show that the coupling matters little.", "The polarisation is averaged over about 0.1 eV.", "A partly filled 5f shell has several states in r²SCAN, and a calculation can end in one that is up to 0.1 eV per atom above the lowest, with another gap and another ranking of the magnetic orders.", "The moments on neptunium are the spins alone, without the orbital moment, which opposes the spin and is usually as large or larger. The real moments on neptunium, and their order, may be quite different, or they may vanish.", "Without a U, r²SCAN+rVV10 can turn an insulating sulfide or selenide with moments into a metal, as r²SCAN did GaV₄S₈ in our tests, though most such metals had no gap in HSE06 either.", "r²SCAN+rVV10 can give a metal moments that are too large, or that the real one lacks, and can choose the wrong order."], "caution": "Some of these results are doubtful; see the notes after them.", "structure": {"cell": {"a": 6.863, "b": 11.888, "c": 7.827, "beta": 107.09}, "sites": [["K", "2a", 0, 0, 0], ["K", "4g", 0, 0.3378, 0], ["Np", "2d", 0, 0.5, 0.5], ["V", "4h", 0, 0.1671, 0.5], ["Se", "4i", 0.2108, 0, 0.6924], ["Se", "8j", 0.2416, 0.3234, 0.6943]], "relaxed_in": "r²SCAN+rVV10", "starting_structure": "a calculated one from the Alexandria database"}, "values": {"magnetic_order": "ferromagnetic", "kind_of_order_is_decided_in_this_method": false, "net_moment_μB_per_formula_unit": 8.0, "magnetisation_T": 0.31, "site_moments_μB": {"Np": 3.24, "V": 2.18, "Se1": -0.08, "Se2": -0.08}, "spin_polarisation_at_fermi_level_percent": 100, "whole_band_gap_of_the_insulating_spin_eV": 2.48, "with_spin_orbit": {"sizes_of_spin_moments_μB": {"Np": 3.06, "V": 2.19}, "net_spin_moment_μB_per_formula_unit": 7.88}, "without_it_on_the_same_k_points": {"sizes_of_spin_moments_μB": {"Np": 3.24, "V": 2.18}, "net_spin_moment_μB_per_formula_unit": 8.0}, "list_of_orders": [{"order": "parallel spins", "energy_meV_per_magnetic_atom": 0}, {"order": "spins opposed in none of the V–V pairs at 3.96 Å, none of the Np–V pairs at 3.96 Å and all of the V–V pairs at 7.82 Å", "energy_meV_per_magnetic_atom": 0.6}, {"order": "spins opposed in half of the V–V pairs at 3.96 Å, 1/3 of the Np–V pairs at 3.96 Å and none of the V–V pairs at 7.82 Å", "energy_meV_per_magnetic_atom": 27}, {"order": "spins opposed in all of the V–V pairs at 3.96 Å, 1/3 of the Np–V pairs at 3.96 Å and none of the V–V pairs at 7.82 Å", "energy_meV_per_magnetic_atom": 46}, {"order": "Np opposed to V (spins opposed in none of the V–V pairs at 3.96 Å, all of the Np–V pairs at 3.96 Å and none of the V–V pairs at 7.82 Å)", "energy_meV_per_magnetic_atom": 60}]}, "ground_state": {"method": "r²SCAN+rVV10", "program": "dft", "energy_above_hull_meV_per_atom": 6}, "notes_on_the_results": {"notes": ["By their coarse meshes of k-points, the list's energies can be several meV off.", "The magnetic order is undecided, since the lowest states are too close to rank with confidence. One of them has opposed spins and no net moment, and the values are for another.", "This is the lowest state found from 13 collinear starts. The list's distances and energies, per Np or V atom, are from rougher runs with fewer k-points, on the structure relaxed from parallel spins. With the full k-points, and relaxed only where that promised a gain, the best other state lies 0.6 meV per Np or V atom higher. The list leaves out further states, from +41 up.", "The ground state's Fermi level lies about 0.1 eV below a gap of about 0.7 eV, with 1 hole between them for every 12 atoms. It is a half-metal, with its gap in the minority spin. r²SCAN puts the filled 5f levels of neptunium too high and the empty ones too low, which can close a gap, and then makes its magnetic order and spin polarisation unreliable."]}}